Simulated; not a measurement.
{"formula": "Mg2CdZnS4", "space_group": "I-42m", "property": "surface energy and band edges", "of": {"face": "(1 0 2)", "termination": "Mg2CdZnS4, with Mg2CdZnS4 at 1.99 Å beneath it as cut"}, "method": {"name": "r²SCAN on a slab, with HSE06 for the band edges that are marked so", "program": "dft", "known_error": "In our tests on ten faces, ionisation energies were on average 0.4 eV off in HSE06 and 0.8 in r²SCAN, and up to 1.1 and 1.7 too low (MgO), and seven faces' affinities 0.3 and 0.4 eV off on average, and up to 0.9 and 1.2; the surface energy is untested."}, "notes": ["The cut breaks 4.4 Mg–S (2.45 Å), 2.2 Cd–S (2.55 Å) and 2.2 Zn–S (2.35 Å) bonds per nm², for the two new faces together.", "The slab is bare and stoichiometric. A learned potential (PET-OMat) chose its cut and starting positions, from which r²SCAN relaxed it, with its middle held. A reconstruction may have been missed.", "The remaining notes are on the crystal's structure and ground state.", "The gap in r²SCAN is typically 20 to 30% too narrow, by our tests."], "values": {"surface_energy_J_per_m2": 0.59, "ionisation_energy_eV": 6.58, "electron_affinity_eV": 3.67, "ionisation_energy_hse06_eV": 6.99, "electron_affinity_hse06_eV": 3.53, "gap_at_face_eV": 2.91, "tensile_surface_stress_averaged_over_directions_N_per_m": 0.1, "outer_atoms_move_out_from_slab_middle_A": {"S": 0.11, "Mg": -0.37, "Cd": -0.4, "Zn": -0.46}}, "structure": {"cell": {"a": 5.669, "c": 11.184}, "sites": [["Mg", "4d", 0, 0.5, 0.25], ["Cd", "2a", 0, 0, 0], ["Zn", "2b", 0, 0, 0.5], ["S", "8i", 0.2348, 0.2348, 0.3748]], "relaxed_in": "r²SCAN", "starting_structure": "a calculated one from the Alexandria database", "slab": {"atoms": 72, "thickness_A": 17.9, "surface_cell": {"a": 5.67, "b": 15.93, "gamma": 90.0}}}, "ground_state": {"method": "r²SCAN", "program": "dft", "energy_above_hull_meV_per_atom": 22, "magnetic_order": "none"}, "run_times": {"this_property": ["The learned potential PET-OMat, first guess at the structure, which DFT may not use (8 atoms): 13 s on 4 vCPUs (AMD EPYC).", "The learned potential PET-OMat, screening and relaxations of candidate slabs, 3 runs (at most 128 atoms): from 51 s (1 face) to 4.3 min (13 faces) on 16 vCPUs (AMD EPYC), summing to 6.3 min.", "r²SCAN relaxation in a fixed cell, 8 runs (cell with vacuum): from 14 s (24 atoms, 9 k-points, 4 steps) to 96 s (48 atoms, 6 k-points, 15 steps) on 16 vCPUs (AMD EPYC), summing to 6.5 min.", "r²SCAN single point, 16 runs: from 15 s (48 atoms, 3 k-points, cell with vacuum) to 3.8 min (64 atoms, 50 k-points, cell with vacuum) on 16 vCPUs (AMD EPYC), summing to 16 min.", "r²SCAN single point, 7 runs: from 9 s (8 atoms, 54 k-points) to 38 s (48 atoms, 3 k-points, cell with vacuum) on 4 vCPUs (AMD EPYC), summing to 2.5 min.", "r²SCAN single point with band energies, 4 runs (cell with vacuum): from 52 s (40 atoms, 9 k-points, bands at 13 k-points) to 2.5 min (72 atoms, 8 k-points, bands at 18 k-points) on 16 vCPUs (AMD EPYC), summing to 6.6 min.", "r²SCAN single point with band energies (8 atoms, 75 k-points, bands at 1 k-point): 6 s on 4 vCPUs (AMD EPYC).", "HSE06 single point (8 atoms, 75 k-points): 25 s on 16 vCPUs (AMD EPYC).", "HSE06 single point, 4 runs (cell with vacuum): from 2.5 min (24 atoms, 4 k-points) to 34 min (48 atoms, 3 k-points) on 16 vCPUs (AMD EPYC), summing to 71 min.", "Together these used 29 vCPU-hours.", "These runs were for 4 cuts of its faces together."]}}